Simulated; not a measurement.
{"formula": "K4BaSi3O9", "space_group": "Ama2", "property": "surface energy and band edges", "of": {"face": "(1 0 0)", "terminations": ["2 O, with Si at 0.69 Å beneath it as cut", "O, with K2BaSiO2 at 1.31 Å beneath it as cut"]}, "method": {"name": "r²SCAN on a slab", "program": "dft"}, "notes": ["The cut breaks 18.5 K–O (2.71 to 3.27 Å), 4.1 Ba–O (2.68 to 2.78 Å) and 2.1 Si–O (1.67 Å) bonds per nm², for the two new faces together.", "The slab's two sides differ, so its energy and stress are their means, and any pair of numbers is in the order of the terminations.", "The slab is bare and stoichiometric. A learned potential (PET-OMat) chose its cut and starting positions, from which r²SCAN relaxed it, with its middle held.", "The remaining notes are on the crystal's structure and ground state.", "The gap in r²SCAN is typically 20 to 30% too narrow, by our tests."], "caution": "Some of these results are doubtful; see the notes after them.", "structure": {"cell": {"a": 11.141, "b": 8.117, "c": 11.974}, "sites": [["K", "4a", 0, 0, 0], ["K", "4a", 0, 0, 0.4725], ["K", "4b", 0.25, 0.0496, 0.6876], ["K", "4b", 0.25, 0.2422, 0.9696], ["Ba", "4b", 0.25, 0.0033, 0.2255], ["Si", "4b", 0.25, 0.2725, 0.4274], ["Si", "8c", 0.0266, 0.3028, 0.246], ["O", "4a", 0, 0, 0.7172], ["O", "4b", 0.25, 0.0814, 0.4619], ["O", "4b", 0.25, 0.4079, 0.5235], ["O", "8c", 0.0856, 0.2248, 0.1362], ["O", "8c", 0.0923, 0.2782, 0.7971], ["O", "8c", 0.132, 0.3065, 0.3452]], "relaxed_in": "r²SCAN", "starting_structure": "a calculated one from the Materials Project", "slab": {"atoms": 68, "thickness_A": 22.3, "surface_cell": {"a": 7.23, "b": 7.23, "gamma": 111.7}}}, "values": {"mean_surface_energy_J_per_m2": null, "ionisation_energy_eV": null, "electron_affinity_eV": null}, "ground_state": {"method": "r²SCAN", "program": "dft", "energy_above_hull_meV_per_atom": 0, "magnetic_order": "none"}, "notes_on_the_results": {"notes": ["Those differ slightly, which adds to the error of any difference between the runs, and can by itself fail a check.", "More than 3.5 Å below the face, neighbouring atoms move 0.5 Å against each other as the slab relaxes, so it may no longer be a piece of this crystal. So its figures are unreliable, and none is given as a value."], "on_the_method": {"known_error": "None applies, since it gives no value."}}, "run_times": {"this_property": ["The learned potential PET-OMat, first guess at the structure, which DFT may not use (34 atoms): 11 s on 4 vCPUs (AMD EPYC).", "The learned potential PET-OMat, screening and relaxations of candidate slabs, 6 runs: from 1.7 min (at most 128 atoms, 1 face) to 11 min (at most 128 atoms, 10 faces) on 16 vCPUs, summing to 28 min.", "r²SCAN single point, 15 runs: from 32 s (68 atoms, 9 k-points, cell with vacuum) to 11 min (102 atoms, 35 k-points, cell with vacuum) on 16 vCPUs, summing to 54 min.", "r²SCAN single point, 5 runs (34 atoms): from 52 s (3×3×3 k-mesh) to 85 s (30 k-points) on 4 vCPUs (Intel Xeon), summing to 5.3 min.", "r²SCAN relaxation in a fixed cell, 2 runs (9 k-points, cell with vacuum): 44 s (34 atoms, 9 steps) and 2.2 min (68 atoms, 10 steps) on 16 vCPUs (Intel Xeon).", "r²SCAN single point with band energies (68 atoms, 9 k-points, bands at 20 k-points, cell with vacuum): 90 s on 16 vCPUs (Intel Xeon).", "r²SCAN single point with band energies, 2 runs (34 atoms, bands at 1 k-point): 44 s (16 k-points) and 49 s (18 k-points) on 4 vCPUs (Intel Xeon).", "r²SCAN single point, 2 runs (102 atoms, cell with vacuum): 2.7 min (6 k-points) and 21 min (40 k-points) on 16 vCPUs.", "HSE06 single point with band energies (34 atoms, 16 k-points, bands at 1 k-point): 55 s on 16 vCPUs (Intel Xeon).", "Together these used 30 vCPU-hours.", "These runs were for 6 cuts of its faces together."]}}